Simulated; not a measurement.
{"formula": "Cs3NaMn2I9", "space_group": "P-3m1", "property": "orbital make-up of the electronic states", "method": {"name": "r²SCAN+U+rVV10 (U = 1.7 eV on Mn), with Löwdin's projections of the states", "program": "our DFT code", "known_error": "In our tests on eleven compounds of Cr to Ni, VASP's U, which acts on other orbitals than our DFT code's, gave the d states 1 to 9 points more of the valence edge, in one made the lowest empty state another band's, and moved the d states' centre up by up to 0.4 eV and the anion's p down by up to 0.6 in the five where those were compared, while another choice of orbitals often changes a share by 10 to 60% of itself."}, "notes": ["Our DFT code projects the states on free atoms' orbitals, made orthogonal by Löwdin's method, and our own script averages over energy, so counts and shares are approximate.", "A shell's centre is the mean energy of the middle 80% of its filled states, over all its element's atoms, and its marks are the means around their 10% and 90% points. Its count includes its share of the bonds, so a formally empty shell has one too.", "Energies are from the Fermi level, and states are counted down to −12 eV, or −17 for Cs 5p and I 5p. A shell may have gaps between its marks, so its centre is a mean and needn't be a level. Weight in a distant band can pull a mark far out, and the centre too.", "The U lowers the filled states of the shell that it acts on and raises the empty ones, so these figures depend on its size.", "Densities of states are of both spins, and are converged to about 5%, except beside narrow peaks and in dips. Those at the Fermi level are averaged over about 0.1 eV, so beside a steep edge they take in its tail.", "The empty d shell of Cs isn't projected on, though those of Ca, Sr and Ba are. So the other atoms' figures take in part of that weight, and can read up to about a fifth higher than they would beside one of those three.", "The rest of the states lies in shells that aren't named, such as most elements' outer s, or in no orbital, as between the atoms. Most metals' empty p shells aren't projected on, so their neighbours' counts and shares take in part of that weight.", "These states are calculated without spin–orbit coupling, which would split Cs 5p and I 5p.", "The remaining notes are on the crystal's structure and ground state.", "r²SCAN+U+rVV10 can choose the wrong magnetic order, or give one to a crystal that really has none."], "caution": "The crystal's structure or ground state is in some doubt; see the notes after the results.", "values": {"filled_shells": {"Cs 5p": {"electrons_per_atom": 6.0, "centre_eV": -7.5, "lower_mark_eV": -7.6, "upper_mark_eV": -7.4}, "Mn 3d": {"electrons_per_atom": 5.3, "centre_eV": -4.18, "lower_mark_eV": -4.6, "upper_mark_eV": -2.2}, "I 5p": {"electrons_per_atom": 5.6, "centre_eV": -1.47, "lower_mark_eV": -3.2, "upper_mark_eV": -0.4}}, "states_at_the_fermi_level_per_eV_per_atom": 0.29, "mean_states_per_eV_per_atom_in_ranges_from_the_fermi_level": {"−1.5 to 0 eV": 1.23, "−0.3 to 0 eV": 0.85, "0 to 0.3 eV": 0.22, "0 to 1.5 eV": 0.044}, "shares_at_the_fermi_level_percent": {"I 5p": 91, "Mn 3d": 7, "the rest": 1}, "states_at_the_fermi_level_per_eV_per_atom_of_its_element": {"Mn 3d": 0.16, "I 5p": 0.43}}, "structure": {"cell": {"a": 8.239, "c": 10.187}, "sites": [["Cs", "1a", 0, 0, 0], ["Cs", "2d", "1/3", "2/3", 0.3387], ["Na", "1b", 0, 0, 0.5], ["Mn", "2d", "1/3", "2/3", 0.8309], ["I", "3e", 0.5, 0, 0], ["I", "6i", 0.171, 0.829, 0.6791]], "relaxed_in": "r²SCAN+U+rVV10 (U = 1.7 eV on Mn)", "starting_structure": "a calculated one from the Alexandria database"}, "ground_state": {"method": "r²SCAN+U+rVV10", "program": "our DFT code", "energy_above_hull_meV_per_atom": 55, "magnetic_order": "ferromagnetic"}, "notes_on_the_results": {"notes": ["Within 1.5 eV of the Fermi level the density of states, per eV and atom and averaged over about 0.1 eV, is highest (1.69) at −0.60 eV. It stays above half of that from −2.18 to −0.12 eV, which reaches beyond those 1.5 eV. Within 1.5 eV of the Fermi level it is lowest (0.000) at +1.20 eV.", "The remaining notes are on the crystal's structure and ground state.", "The electrons with a U may settle in several states, and this is the lowest that a search found in this cell.", "The ground state's Fermi level lies about 0.2 eV below a gap of about 2.0 eV, with 1 hole between them for every 15 atoms.", "The crystal comes out as a metal with its U, which suits insulators: a U favours moments, and an order of charges or orbitals that would open a gap can be missed."]}, "run_times": {"this_property": ["Our DFT code, r²SCAN+U+rVV10 single point with density of states (15 atoms, 100 k-points, 567-point k-mesh for the density of states, spin-polarised): 62 s on 16 vCPUs (AMD EPYC)."]}}